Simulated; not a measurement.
{"formula": "Nb5Ru4Si4", "space_group": "I4/m", "property": "Mössbauer parameters", "of": {"nucleus": "99Ru"}, "method": {"name": "r²SCAN", "program": "dft", "known_error": "In our tests its isomer shifts missed 11 measured ones by 0.06 mm/s on average, of a range of 1.9."}, "notes": ["The parameters are for atoms at rest. Velocities are for the γ ray of 89.4 keV. The coupling is eQVzz, for the excited level's tabulated quadrupole moment Q of +231 mb (Stone, IAEA, INDC(NDS)-0833, 2021).", "The isomer shift is against Ru metal, from the density at the nucleus by a straight line that is fitted to the measured shifts of 11 sites. Four of those are complex ions, which we calculated in salts of our own choice. We haven't compared this nucleus's calculated couplings with measured ones."], "values": {"sites": {"Ru": {"isomer_shift_mm_per_s": -0.1, "quadrupole_coupling_mm_per_s": 0.28, "Vzz_1e21_V_per_m2": 3.64, "asymmetry": 0.3, "Vzz_axis": "at right angles to c (towards a neighbouring Ru)"}}}, "structure": {"cell": {"a": 10.299, "c": 3.699}, "sites": [["Nb", "2a", 0, 0, 0], ["Nb", "8h", 0.2996, 0.375, 0], ["Ru", "8h", 0.1028, 0.5785, 0], ["Si", "8h", 0.0613, 0.2488, 0]], "relaxed_in": "r²SCAN", "starting_structure": "a calculated one from the Alexandria database"}, "ground_state": {"method": "r²SCAN", "program": "dft", "energy_above_hull_meV_per_atom": 56, "magnetic_order": "none"}, "notes_on_the_results": {"notes": ["By Löwdin's projections, Ru's d orbitals hold 7.34 electrons, and dxy + dx²−y² − (dxz + dyz)/2 − dz² is +0.09, with z along the axis of Vzz. These counts move charge from anions to cations, so they compare only between sites with like neighbours, and to about 0.03 electron. A positive imbalance makes Vzz more positive, but uneven p orbitals, which aren't counted, often outweigh it."]}, "run_times": {"this_property": ["r²SCAN single point with electric field gradients, 2 runs (13 atoms): 14 s (648 k-points) and 17 s (1,029 k-points) on 16 vCPUs (Intel Xeon).", "r²SCAN single point (13 atoms, 648 k-points): 12 s on 16 vCPUs (AMD EPYC).", "Together these used 11 vCPU-minutes."]}}